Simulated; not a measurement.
{"formula": "Rb4GeBr6", "space_group": "R-3c", "property": "relaxed structure and formation energy", "method": {"name": "r²SCAN+rVV10", "program": "dft"}, "notes": ["A learned potential took the relaxation's first steps, and DFT finished it. No distortion of lower symmetry was looked for, except any that an order of spins or orbitals brings, so the crystal may be unstable against one.", "The hull is built from a list of measured and predicted phases of these elements, in the same method. Most of those were relaxed by a learned potential and then loosely by DFT, which in a few left the potential's cell as it was.", "A label such as Rb1 counts that element's sites, in the structure's order.", "The formation energy is relative to bcc Rb, diamond Ge and solid Br₂.", "Our list of phases has no other structure of this formula, so none was compared.", "The gap of a halide in r²SCAN+rVV10 is typically 25 to 35% too narrow, by our tests."], "structure": {"cell": {"a": 12.949, "c": 16.217}, "sites": [["Rb", "6a", 0, 0, 0.25], ["Rb", "18e", 0.3787, 0, 0.25], ["Ge", "6b", 0, 0, 0], ["Br", "36f", 0.0311, 0.1923, 0.399]], "relaxed_in": "r²SCAN+rVV10", "before_relaxation": {"source": "a guess, made by putting other elements into another crystal's structure, and relaxing or resizing it with learned potentials", "space_group": "R-3c", "cell": {"a": 13.185, "c": 16.3}, "sites": [["Rb", "6a", 0, 0, 0.25], ["Rb", "18e", 0.3756, 0, 0.25], ["Ge", "6b", 0, 0, 0], ["Br", "36f", 0.0297, 0.1898, 0.3993]]}}, "values": {"formation_energy_eV_per_atom": -1.627, "energy_above_hull_meV_per_atom": 0, "cohesive_energy_eV_per_atom": 3.11, "band_gap_eV": 3.82, "gap_is_direct": false, "least_direct_gap_eV": 3.87, "density_g_per_cm3": 3.78, "volume_Å3_per_atom": 35.68, "magnetic_order": "none", "dimensions_of_bonding": 3, "is_polar": false, "nearest_neighbours_Å": {"Ge–Br": 2.84, "Rb–Br": 3.35}, "neighbours": {"Rb1": "6 Br at 3.35 Å [distorted RbBr₆ trigonal prism]", "Rb2": "8 Br at 3.46 to 3.59 Å", "Ge": "6 Br at 2.84 Å [GeBr₆ octahedron]", "Br": "1 Ge at 2.84 Å and 5 Rb at 3.35 to 3.59 Å"}, "lowest_mixture_of_other_formulas": [{"formula": "Rb3Ge2Br7", "space_group": "P2_1/c", "share_of_atoms": 0.545, "formation_energy_eV_per_atom": -1.329, "structure_is_from": "the Materials Project"}, {"formula": "RbBr", "space_group": "Pm-3m", "share_of_atoms": 0.455, "formation_energy_eV_per_atom": -1.985, "structure_is_from": "the Materials Project"}], "energy_above_that_mixture_meV_per_atom": 0}, "notes_on_the_results": {"notes": ["The RbBr in the mixture lies 3 meV per atom below its usual form, which is in space group Fm-3m (COD 9009737).", "The relaxed crystal is itself among the listed phases, one built by analogy with a form of Rb₄PbBr₆.", "No moments survive from a start with parallel spins.", "The band gap is indirect, from the zone-boundary point k = (0, 0, 1.5) to Γ. The least direct gap lies at Γ. Here k is in the reciprocal axes of the conventional cell."], "on_the_method": {"known_error": "On compounds with a large volume per atom in our tests, it missed measured formation enthalpies by 0.06 eV per atom and volumes by 1.7% on average. Its competing phases and elements may have used any of our builds. Put on one zero, their energies agreed within 0.13 meV per atom in nine of ten, but about one magnetic run in fifty ended in another state."}}, "run_times": {"relaxation_and_ground_state": ["The learned potential PET-MAD, first guess at the structure, which DFT may not use (22 atoms): 12 s on 4 vCPUs (AMD EPYC).", "r²SCAN+rVV10 single point (22 atoms, 3×3×3 k-mesh, spin-polarised): 9 s on 16 vCPUs (AMD EPYC).", "r²SCAN+rVV10 relaxation, 2 runs (22 atoms): 10 s (3×3×3 k-mesh, 5 steps) and 12 s (54 k-points, 2 steps) on 16 vCPUs (AMD EPYC).", "r²SCAN+rVV10 single point with band energies, 2 runs (22 atoms, 3×3×3 k-mesh): 9 s (bands at 24 k-points) and 12 s (bands at 14 k-points) on 16 vCPUs (AMD EPYC).", "Together these used 15 vCPU-minutes."]}}